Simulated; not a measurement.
{"formula": "Pd14PtSe", "space_group": "Amm2", "property": "plasma frequency and Fermi velocity", "method": {"name": "r²SCAN", "program": "The DFT code and BoltzTraP2 26.3.1", "known_error": "In our tests on 28 metals, its plasma frequencies missed the measured ones by 13% in the median and were mostly too high, most of all in the magnets Fe and FeSn, at 1.7 and 2.6 times the measured."}, "notes": ["BoltzTraP2 interpolated the bands from 7168 irreducible k-points. The sums over the Fermi surface are at 300 K, without spin–orbit coupling. The plasma frequency is Drude's, unscreened. All electrons are taken to have one mean free path λ, which isn't calculated. Correlations that make electrons heavier are left out.", "These are the figures of the magnetic order that is given, and can change much with that order."], "caution": "The crystal's structure or ground state is in some doubt; see the notes after the results.", "structure": {"cell": {"a": 9.086, "b": 5.601, "c": 9.553}, "sites": [["Pd", "2a", 0, 0, 0], ["Pd", "2a", 0, 0, 0.4986], ["Pd", "4c", 0.2454, 0, 0.6711], ["Pd", "4c", 0.2485, 0, 0.1742], ["Pd", "4d", 0, 0.2496, 0.7502], ["Pd", "4e", 0.5, 0.2448, 0.6027], ["Pd", "8f", 0.252, 0.2487, 0.9225], ["Pt", "2b", 0.5, 0, 0.3451], ["Se", "2b", 0.5, 0, 0.8867]], "relaxed_in": "r²SCAN", "starting_structure": "a calculated one from the Alexandria database"}, "values": {"plasma_frequency_eV": 2.66, "rms_fermi_velocity_1e5_m_per_s": 1.76, "resistivity_times_mean_free_path_1e-16_ohm_m2": 14.0, "lowest_plasma_frequency_eV": 2.1, "highest_plasma_frequency_eV": 2.94, "resistivity_times_mean_free_path_along_best_axis_1e-16_ohm_m2": 11.8, "resistivity_times_mean_free_path_along_worst_axis_1e-16_ohm_m2": 19.5, "spin_polarisation_of_current_percent": -28}, "ground_state": {"method": "r²SCAN", "program": "dft", "energy_above_hull_meV_per_atom": 78, "magnetic_order": "ferromagnetic", "kind_of_order_is_decided_in_this_method": false}, "notes_on_the_results": {"notes": ["The plasma frequency is 2.94 eV along c, 2.87 along b and 2.10 along a, with a root mean square of 2.66.", "The resistivity times λ is 11.8 × 10⁻¹⁶ Ω m² along b, 12.7 along c and 19.5 along a, with a harmonic mean of 14.0.", "The mean plasma frequency is 1.59 eV for the majority spin and 2.13 eV for the minority spin, which add in squares. In these sums the two spins have 0.33 and 1.00 states per eV and atom, with root-mean-square velocities of 2.12 and 1.63 × 10⁵ m/s. With one relaxation time, the current's spin polarisation is 28%, in favour of the minority spin.", "The remaining notes are on the crystal's structure and ground state.", "The magnetic order is undecided, since the lowest states are too close to rank with confidence. DFT often gives a metal weak moments that the real one lacks, so this one's may not be real."]}, "run_times": {"this_property": ["r²SCAN single point with band energies, 55 runs (16 atoms, 1,008 k-points, spin-polarised): from 91 s (bands at 160 k-points) to 11 min (bands at 266 k-points) on 16 vCPUs, summing to 3.3 h.", "BoltzTraP2, band interpolation and Boltzmann transport, 5 runs (16 atoms, 41 bands): from 7 s (72 irreducible k-points) to 54 s (2,712 irreducible k-points) on 4 vCPUs, summing to 92 s.", "BoltzTraP2, band interpolation and Boltzmann transport (16 atoms, 41 bands, 7,168 irreducible k-points): 3.3 min on 32 vCPUs (AMD EPYC).", "Together these used 55 vCPU-hours."]}}